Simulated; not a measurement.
{"formula": "Gd2W2O9", "space_group": "P2_1/c", "property": "effective masses", "method": {"name": "r²SCAN without spin–orbit coupling or phonons, as the bare bands' conductivity masses, averaged over each edge's carriers at 300 K", "program": "The DFT code and BoltzTraP2 26.3.1", "known_error": "We have no test on magnets or on bands as narrow as its electrons' and holes', whose masses depend strongly on the functional, and whose real carriers often hop as small polarons."}, "notes": ["A carrier's mass is the harmonic mean over directions.", "The distance to the next band is the least at one k-point, among the states within 0.1 eV of the edge.", "Spin–orbit coupling on its heavy atoms can change the masses markedly.", "The moments are held in their order, which a real crystal may have lost at 300 K. Another order, even of nearly the same energy, can halve or double a heavy mass.", "Values are capped at 50 mₑ. A heavier mass is only rough, and the interpolation's noise can make it far too light.", "Coordinates of k are in the reciprocal axes of the conventional cell.", "The remaining notes are on the crystal's structure and ground state.", "In a wide-gap oxide of Ti, V, Nb, Ta, Mo or W, the gap in r²SCAN is typically 0 to 15% below the measured edge of absorption, by our tests.", "r²SCAN can choose the wrong magnetic order, or give one to a crystal that really has none."], "caution": "Some of these results are doubtful; see the notes after them.", "values": {"electron_mass_mₑ": 4.8, "electron_masses_by_direction_mₑ": {"at 2° from c": 2.2, "at 2° from the normal to the bc plane": 6.9, "along b": 31}, "electron_density_of_states_mass_mₑ": 8.4, "effective_density_of_conduction_states_at_300_K_per_cm3": 6.1e+20, "conduction_bottom_at": "zone-boundary point k = (0, 0.5, 0)", "distance_to_the_next_conduction_band_of_its_spin_eV": 0.0, "hole_mass_mₑ": 4.3, "hole_masses_by_direction_mₑ": {"at 11° from [10−1]": 1.8, "at 21° from the normal to the bc plane": 7.3, "along b": "over 50"}, "hole_density_of_states_mass_mₑ": 8.0, "effective_density_of_valence_states_at_300_K_per_cm3": 5.7e+20, "valence_top_at": "zone-boundary point k = (0, 0.5, 0)", "distance_to_the_next_valence_band_of_its_spin_eV": 0.0}, "structure": {"cell": {"a": 7.579, "b": 9.726, "c": 9.19, "beta": 107.8}, "sites": [["Gd", "4e", 0.2107, 0.0474, 0.43], ["Gd", "4e", 0.2723, 0.0574, 0.8429], ["W", "4e", 0.0765, 0.7231, 0.4633], ["W", "4e", 0.4336, 0.7551, 0.7657], ["O", "4e", 0.0037, 0.0933, 0.1806], ["O", "4e", 0.0538, 0.1047, 0.6075], ["O", "4e", 0.0919, 0.2062, 0.931], ["O", "4e", 0.2366, 0.6341, 0.1439], ["O", "4e", 0.2455, 0.6848, 0.8643], ["O", "4e", 0.273, 0.6208, 0.5801], ["O", "4e", 0.3955, 0.2136, 0.3362], ["O", "4e", 0.4433, 0.0927, 0.6553], ["O", "4e", 0.489, 0.1153, 0.0909]], "relaxed_in": "r²SCAN", "starting_structure": "a calculated one from the Materials Project"}, "ground_state": {"method": "r²SCAN", "program": "dft", "energy_above_hull_meV_per_atom": 0, "magnetic_order": "antiferromagnetic", "kind_of_order_is_decided_in_this_method": false}, "notes_on_the_results": {"notes": ["Holes, whose edge lies at the zone-boundary point k = (0, 0.5, 0): 1.82 mₑ at 11° from [10−1], 7.32 at 21° from the normal to the bc plane and 67 along b, with a harmonic mean of 4.29. Their density-of-states mass, with all bands and valleys, is 7.98 mₑ. At the edge's own wavevector, the next band of its spin lies 0.01 eV lower. Among the states within 0.1 eV of the edge, that vertical distance falls to zero.", "HSE06 puts the conduction bottom near k = (0.07, 0.33, −0.07), so the electrons' masses may differ from these.", "HSE06 puts the valence top near k = (0.07, 0.33, −0.07), so the holes' masses may differ from these.", "The remaining notes are on the crystal's structure and ground state.", "Learned potentials relaxed some other structures of this formula and put them higher, and DFT didn't calculate them, so one may still be lower.", "The magnetic order is undecided, since the lowest states are too close to rank with confidence."]}, "run_times": {"this_property": ["r²SCAN single point with band energies, 10 runs (52 atoms, 72 k-points, spin-polarised): from 91 s (bands at 2 k-points) to 5.7 min (bands at 160 k-points) on 16 vCPUs (AMD EPYC), summing to 37 min.", "BoltzTraP2, band interpolation and Boltzmann transport (52 atoms, 40 bands, 571 irreducible k-points): 13 s on 4 vCPUs (AMD EPYC).", "Together these used 10 vCPU-hours."]}}